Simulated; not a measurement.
{"formula": "BaAgIrF6", "space_group": "P312", "property": "Pockels effect", "method": {"name": "r²SCAN perturbation theory for χ⁽²⁾, the Raman tensors, the Born charges and the vibrations at Γ, in a clamped cell at 0 K and at low optical frequency", "program": "The DFT code, with our own scripts for combining those by Veithen, Gonze and Ghosez's formula", "known_error": "In our tests of χ⁽²⁾, from which the electrons' part follows, on 17 crystals with gaps over 1.5 eV in r²SCAN, a main entry was typically 15% from the one measured with infrared light and at worst 3 times it, in NaNO₂, and small entries were far rougher."}, "notes": ["The electrons' response keeps r²SCAN's own gap, which is about 2.3 eV on its k-mesh, though a mesh can miss the band edges. The electrons' part of r doesn't rest on the vibrations, and is given for its own best directions.", "The values leave out spin–orbit coupling.", "The remaining notes are on the crystal's structure and ground state.", "r²SCAN puts Cu's and Ag's filled d levels too high, so such a compound's gap is typically 1 to 2 eV too narrow, and can close.", "With spin–orbit coupling a gap in r²SCAN is usually too narrow, so it needn't be nearer the real one than the gap without."], "values": {"largest_r_pm_per_V": null, "largest_n3r_pm_per_V": null, "largest_n3r_over_the_permittivity_along_the_field_pm_per_V": null, "largest_electrons_part_pm_per_V": 0.16, "refractive_indices_for_light_polarised": {"across c": 1.604, "along c": 1.536}}, "structure": {"cell": {"a": 5.931, "c": 5.243}, "sites": [["Ag", "1a", 0, 0, 0], ["Ba", "1d", "1/3", "2/3", 0.5], ["Ir", "1e", "2/3", "1/3", 0], ["F", "6l", 0.3855, 0.0511, 0.785]], "relaxed_in": "r²SCAN", "starting_structure": "a calculated one from the Alexandria database"}, "ground_state": {"method": "r²SCAN", "program": "dft", "energy_above_hull_meV_per_atom": 99, "magnetic_order": "none"}, "notes_on_the_results": {"notes": ["No r is given. A vibration at Γ is imaginary, at 41i cm⁻¹, so in r²SCAN the crystal would distort, unless zero-point motion or heat holds it. The ions' response is given only at a minimum. That vibration's kinetic energy is 44% F, 28% Ag, 17% Ir and 11% Ba. Moving the atoms along the vibration at 41i cm⁻¹ would lower the space group to P3."]}, "run_times": {"this_property": ["r²SCAN DFPT Raman tensors and χ⁽²⁾ with their ground state (9 atoms, 80 k-points, further k-points of its own for the field's response): 51 s on 16 vCPUs (Intel Xeon).", "r²SCAN DFPT Γ-point phonons, permittivity and Born charges with their ground state (9 atoms, 5×5×5 k-mesh, further k-points of its own for the field's response): 25 s on 16 vCPUs (Intel Xeon).", "Together these used 20 vCPU-minutes."]}}